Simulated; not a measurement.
{"material": "monolayer ZrNCl on HfN(100)", "family": "contacts to monolayer semiconductors", "design": {"channel": "ZrNCl", "contact": "HfN", "face": null}, "system": "monolayer ZrNCl on HfN(100)", "channel": "ZrNCl", "contact": "HfN", "contact_structure": "rock salt", "contact_face": "(100)", "method": "One unstrained sheet on a slab of the contact, relaxed in r²SCAN+rVV10 by our DFT code, with 0.1 eV of Gaussian smearing, from a structure that the learned potential PET-MAD had chosen and relaxed. The free sheet's HSE06 band edges, with spin–orbit shifts from r²SCAN in VASP, are placed by the electrostatic potential at the sheet's innermost atoms. The values are the cells' weighted mean.", "check_against_measurements": {"summary": "Against published spectra of 18 monolayers on clean conductors (such as those of Bruix et al.), hole barriers were 0.20 eV off (root mean square, and 0.64 at worst), and the change from one channel to another 0.13 eV off, while three monolayer transistors' electron barriers (Xing et al. and Liu et al.) were 0.16 to 0.63 eV under the calculated ones. The change from one contact to another is much less sure: in those spectra it was 0.23 eV off, no better than predicting no change (0.20), and in devices, mostly of thicker flakes that were calculated as one sheet, it was 0.34 eV off against 0.42, a gain that rests on one laboratory's series, with only 5 of 14 large calculated changes measured at half their size or more. One more measured contact gave no result, as its relaxation didn't settle. A later comparison, with one spectrum each of MoSSe, WSSe, PtTe₂, phosphorene, arsenene and PbI₂ (such as that of Sakano et al.), was worse: their hole barriers were 0.38 eV off (0.73 for phosphorene), and a change of channel 0.41 eV, against 0.73 for predicting none. Beyond those, only the dichalcogenides of Mo and W, PtSe₂, InSe and GaSe were compared. The other properties, the metallic compounds and most of the other contacts weren't.", "properties": {"electron barrier": {"bar": "missed, with an error of 0.23 eV in a change of contact in spectra, against 0.20 for predicting no change, though it met the bar in devices and, over all the spectra, for a change of channel", "least_change_taken_as_resolved": "0.45 eV"}, "hole barrier": {"bar": "missed, with an error of 0.23 eV in a change of contact in spectra, against 0.20 for predicting no change, though it met the bar in devices and, over all the spectra, for a change of channel", "least_change_taken_as_resolved": "0.45 eV"}}, "failed": {"a barrier's change between two contacts, against spectra": "an error in a change of 0.23 eV, against a bar of 0.40 and 0.20 for predicting no change, though it beat that against devices"}}, "limits": "This is an ideal, clean and static contact to an undoped sheet, unlike a metal that is evaporated straight onto one. The free sheet's edges are moved rigidly, which leaves out the contact's screening of the gap and the mixing of their states. Barriers read from transistors can be far lower. Only pure Fe, Co and Ni have spin, and no charge density wave is looked for, though a contact's free top layer can relax into one. The sheet can shift one thin slab's work function by up to about 0.3 eV.", "caution": "Some of these results are doubtful; see the notes after them.", "definitions": "The electron barrier is the sheet's conduction edge less the Fermi level, and the hole barrier the Fermi level less its valence edge. The spacing is between the two facing planes of atoms. The work of separation parts the two without letting either relax.", "free_sheet": {"structure": "β", "lattice_A": [3.604, 3.604], "ionisation_energy_eV": 7.379, "electron_affinity_eV": 4.498}, "values": {"electron_barrier_eV": -0.229, "hole_barrier_eV": 3.11, "work_function_of_slab_underside_eV": 2.257, "vacuum_level_change_on_adding_sheet_eV": 2.198, "rigid_work_of_separation_J_per_m2": 1.476, "spacing_between_outer_planes_A": 2.709}, "cells": [{"contact_thickness": "4 planes", "contact_strains": [-0.0123, -0.0224], "area_A2": 78.73, "weight": 0.5, "values": {"electron_barrier_eV": -0.252, "hole_barrier_eV": 3.133, "work_function_of_slab_underside_eV": 2.26, "vacuum_level_change_on_adding_sheet_eV": 2.178, "rigid_work_of_separation_J_per_m2": 1.515, "spacing_between_outer_planes_A": 2.711}, "largest_force_eV_per_A": 0.025, "structure_from_learned_potential": {"cell_A": [[0.0, 6.242, 0.0], [-12.613, -3.121, 0.0], [0.0, 0.0, 30.03]], "symbols": ["Zr", "Zr", "N", "N", "Cl", "Cl", "Zr", "Zr", "N", "N", "Cl", "Cl", "Zr", "Zr", "N", "N", "Cl", "Cl", "Zr", "Zr", "N", "N", "Cl", "Cl", "Zr", "Zr", "N", "N", "Cl", "Cl", "Zr", "Zr", "N", "N", "Cl", "Cl", "Zr", "Zr", "N", "N", "Cl", "Cl", "Hf", "Hf", "Hf", "Hf", "Hf", "Hf", "Hf", "Hf", "N", "N", "N", "N", "N", "N", "N", "N", "Hf", "Hf", "Hf", "Hf", "Hf", "Hf", "Hf", "Hf", "N", "N", "N", "N", "N", "N", "N", "N", "Hf", "Hf", "Hf", "Hf", "Hf", "Hf", "Hf", "Hf", "N", "N", "N", "N", "N", "N", "N", "N", "Hf", "Hf", "Hf", "Hf", "Hf", "Hf", "Hf", "Hf", "N", "N", "N", "N", "N", "N", "N", "N"], "positions_A": [[-20.017, 1.002, 21.232], [-18.23, 2.046, 18.638], [-20.033, 1.0, 19.009], [-18.227, 2.046, 20.762], [-20.02, 3.082, 23.029], [-19.901, 3.095, 16.691], [-16.417, 1.006, 21.231], [-14.622, 2.039, 18.634], [-16.438, 1.006, 19.003], [-14.62, 2.038, 20.759], [-16.416, 3.082, 23.028], [-16.303, 3.096, 16.672], [-18.199, 4.127, 21.231], [-16.39, 5.166, 18.64], [-18.182, 4.127, 19.004], [-16.392, 5.167, 20.762], [-18.21, 6.204, 23.028], [-18.326, 6.216, 16.669], [-12.809, 1.002, 21.231], [-11.003, 2.029, 18.636], [-12.821, 1.002, 18.999], [-11.002, 2.027, 20.759], [-12.81, 3.077, 23.026], [-12.77, 3.09, 16.672], [-14.599, 4.122, 21.232], [-12.795, 5.161, 18.646], [-14.587, 4.119, 19.011], [-12.797, 5.164, 20.764], [-14.606, 6.203, 23.029], [-14.714, 6.215, 16.697], [-9.193, 1.002, 21.231], [-7.384, 2.04, 18.635], [-9.182, 1.002, 18.999], [-7.386, 2.039, 20.76], [-9.203, 3.077, 23.026], [-9.251, 3.09, 16.671], [-11.002, 4.116, 21.234], [-9.213, 5.161, 18.645], [-11.004, 4.107, 19.018], [-9.21, 5.165, 20.764], [-11.007, 6.2, 23.03], [-10.998, 6.209, 16.742], [-0.005, -0.001, 13.894], [-3.168, -0.0, 13.887], [-6.327, -0.0, 13.869], [-9.469, -0.0, 13.84], [0.009, 3.121, 13.838], [-3.132, 3.121, 13.865], [-6.29, 3.121, 13.885], [-9.453, 3.12, 13.893], [-11.034, -1.563, 13.935], [-1.572, 1.557, 13.932], [-4.727, 1.559, 13.934], [-7.882, 1.561, 13.934], [-11.034, 1.561, 13.936], [-1.573, 4.682, 13.933], [-4.727, 4.68, 13.934], [-7.882, -1.564, 13.933], [-11.036, 1.56, 11.602], [-1.577, 4.681, 11.602], [-4.73, 4.681, 11.602], [-7.883, -1.56, 11.602], [-11.036, -1.56, 11.602], [-1.577, 1.56, 11.602], [-4.73, 1.56, 11.602], [-7.883, 1.56, 11.602], [-9.46, 3.121, 11.719], [-12.613, -3.121, 11.719], [-3.153, 0.0, 11.719], [-6.306, 0.0, 11.719], [-9.46, 0.0, 11.719], [-12.613, 0.0, 11.719], [-3.153, 3.121, 11.719], [-6.306, 3.121, 11.719], [-9.46, 0.0, 9.406], [0.0, 3.121, 9.406], [-3.153, 3.121, 9.406], [-6.306, 3.121, 9.406], [-9.46, 3.121, 9.406], [0.0, 0.0, 9.406], [-3.153, 0.0, 9.406], [-6.306, 0.0, 9.406], [-7.883, 1.56, 9.319], [-11.036, 1.56, 9.319], [-1.577, 4.681, 9.319], [-4.73, 4.681, 9.319], [-7.883, -1.56, 9.319], [-11.036, -1.56, 9.319], [-1.577, 1.56, 9.319], [-4.73, 1.56, 9.319], [-7.883, -1.56, 7.196], [-11.036, -1.56, 7.196], [-1.577, 1.56, 7.196], [-4.73, 1.56, 7.196], [-7.883, 1.56, 7.196], [-11.036, 1.56, 7.196], [-1.577, 4.681, 7.196], [-4.73, 4.681, 7.196], [-6.306, 0.0, 7.0], [-9.46, 0.0, 7.0], [0.0, 3.121, 7.0], [-3.153, 3.121, 7.0], [-6.306, 3.121, 7.0], [-9.46, 3.121, 7.0], [0.0, 6.242, 7.0], [-3.153, 0.0, 7.0]]}, "structure_after_dft": {"cell_A": [[0.0, 6.242, 0.0], [-12.613, -3.121, 0.0], [0.0, 0.0, 30.03]], "symbols": ["Zr", "Zr", "N", "N", "Cl", "Cl", "Zr", "Zr", "N", "N", "Cl", "Cl", "Zr", "Zr", "N", "N", "Cl", "Cl", "Zr", "Zr", "N", "N", "Cl", "Cl", "Zr", "Zr", "N", "N", "Cl", "Cl", "Zr", "Zr", "N", "N", "Cl", "Cl", "Zr", "Zr", "N", "N", "Cl", "Cl", "Hf", "Hf", "Hf", "Hf", "Hf", "Hf", "Hf", "Hf", "N", "N", "N", "N", "N", "N", "N", "N", "Hf", "Hf", "Hf", "Hf", "Hf", "Hf", "Hf", "Hf", "N", "N", "N", "N", "N", "N", "N", "N", "Hf", "Hf", "Hf", "Hf", "Hf", "Hf", "Hf", "Hf", "N", "N", "N", "N", "N", "N", "N", "N", "Hf", "Hf", "Hf", "Hf", "Hf", "Hf", "Hf", "Hf", "N", "N", "N", "N", "N", "N", "N", "N"], "positions_A": [[-20.013, 1.002, 21.181], [-18.223, 2.048, 18.631], [-20.026, 1.004, 18.974], [-18.215, 2.048, 20.748], [-20.014, 3.086, 22.989], [-19.899, 3.114, 16.622], [-16.411, 1.006, 21.18], [-14.616, 2.041, 18.623], [-16.428, 1.008, 18.969], [-14.608, 2.043, 20.743], [-16.407, 3.085, 22.989], [-16.309, 3.11, 16.617], [-18.203, 4.127, 21.181], [-16.388, 5.168, 18.632], [-18.186, 4.129, 18.971], [-16.396, 5.169, 20.748], [-18.204, 6.206, 22.989], [-18.313, 6.231, 16.617], [-12.805, 1.003, 21.176], [-10.998, 2.034, 18.62], [-12.813, 1.004, 18.957], [-10.999, 2.038, 20.741], [-12.801, 3.08, 22.986], [-12.77, 3.104, 16.616], [-14.601, 4.122, 21.181], [-12.793, 5.164, 18.637], [-14.59, 4.122, 18.975], [-12.798, 5.166, 20.746], [-14.598, 6.206, 22.988], [-14.708, 6.235, 16.623], [-9.196, 1.003, 21.177], [-7.381, 2.042, 18.624], [-9.186, 1.005, 18.96], [-7.39, 2.044, 20.744], [-9.198, 3.081, 22.987], [-9.243, 3.105, 16.616], [-11.001, 4.119, 21.181], [-9.206, 5.165, 18.636], [-11.002, 4.116, 18.977], [-9.202, 5.166, 20.747], [-11.0, 6.205, 22.987], [-10.989, 6.238, 16.636], [-0.005, -0.001, 13.925], [-3.17, -0.001, 13.924], [-6.329, -0.0, 13.912], [-9.473, -0.001, 13.888], [0.01, 3.12, 13.885], [-3.13, 3.121, 13.909], [-6.288, 3.12, 13.923], [-9.453, 3.12, 13.925], [-11.037, -1.57, 13.906], [-1.574, 1.554, 13.909], [-4.729, 1.56, 13.913], [-7.886, 1.565, 13.91], [-11.037, 1.569, 13.906], [-1.574, 4.687, 13.909], [-4.73, 4.681, 13.913], [-7.886, -1.566, 13.91], [-11.036, 1.56, 11.623], [-1.577, 4.681, 11.623], [-4.73, 4.681, 11.623], [-7.883, -1.56, 11.623], [-11.036, -1.56, 11.623], [-1.577, 1.56, 11.623], [-4.73, 1.56, 11.623], [-7.883, 1.56, 11.623], [-9.46, 3.121, 11.739], [-12.613, -3.121, 11.739], [-3.153, 0.0, 11.739], [-6.306, 0.0, 11.739], [-9.46, 0.0, 11.739], [-12.613, 0.0, 11.739], [-3.153, 3.121, 11.739], [-6.306, 3.121, 11.739], [-9.46, 0.0, 9.436], [0.0, 3.121, 9.436], [-3.153, 3.121, 9.436], [-6.306, 3.121, 9.436], [-9.46, 3.121, 9.436], [0.0, 0.0, 9.436], [-3.153, 0.0, 9.436], [-6.306, 0.0, 9.436], [-7.883, 1.56, 9.35], [-11.036, 1.56, 9.35], [-1.577, 4.681, 9.35], [-4.73, 4.681, 9.35], [-7.883, -1.56, 9.35], [-11.036, -1.56, 9.35], [-1.577, 1.56, 9.35], [-4.73, 1.56, 9.35], [-7.883, -1.56, 7.229], [-11.036, -1.56, 7.229], [-1.577, 1.56, 7.229], [-4.73, 1.56, 7.229], [-7.883, 1.56, 7.229], [-11.036, 1.56, 7.229], [-1.577, 4.681, 7.229], [-4.73, 4.681, 7.229], [-6.306, 0.0, 7.059], [-9.46, 0.0, 7.059], [0.0, 3.121, 7.059], [-3.153, 3.121, 7.059], [-6.306, 3.121, 7.059], [-9.46, 3.121, 7.059], [0.0, 6.242, 7.059], [-3.153, 0.0, 7.059]]}}, {"contact_thickness": "5 planes", "contact_strains": [-0.0123, -0.0224], "area_A2": 78.73, "weight": 0.5, "values": {"electron_barrier_eV": -0.207, "hole_barrier_eV": 3.088, "work_function_of_slab_underside_eV": 2.254, "vacuum_level_change_on_adding_sheet_eV": 2.219, "rigid_work_of_separation_J_per_m2": 1.436, "spacing_between_outer_planes_A": 2.708}, "largest_force_eV_per_A": 0.019, "structure_from_learned_potential": {"cell_A": [[0.0, 6.242, 0.0], [-12.613, -3.121, 0.0], [0.0, 0.0, 32.332]], "symbols": ["Zr", "Zr", "N", "N", "Cl", "Cl", "Zr", "Zr", "N", "N", "Cl", "Cl", "Zr", "Zr", "N", "N", "Cl", "Cl", "Zr", "Zr", "N", "N", "Cl", "Cl", "Zr", "Zr", "N", "N", "Cl", "Cl", "Zr", "Zr", "N", "N", "Cl", "Cl", "Zr", "Zr", "N", "N", "Cl", "Cl", "Hf", "Hf", "Hf", "Hf", "Hf", "Hf", "Hf", "Hf", "N", "N", "N", "N", "N", "N", "N", "N", "Hf", "Hf", "Hf", "Hf", "Hf", "Hf", "Hf", "Hf", "N", "N", "N", "N", "N", "N", "N", "N", "Hf", "Hf", "Hf", "Hf", "Hf", "Hf", "Hf", "Hf", "N", "N", "N", "N", "N", "N", "N", "N", "Hf", "Hf", "Hf", "Hf", "Hf", "Hf", "Hf", "Hf", "N", "N", "N", "N", "N", "N", "N", "N", "Hf", "Hf", "Hf", "Hf", "Hf", "Hf", "Hf", "Hf", "N", "N", "N", "N", "N", "N", "N", "N"], "positions_A": [[-11.018, 0.996, 23.536], [-9.23, 2.043, 20.946], [-11.02, 0.988, 21.322], [-9.226, 2.046, 23.067], [-11.023, 3.079, 25.332], [-11.018, 3.089, 19.053], [-7.421, 1.003, 23.533], [-5.635, 2.047, 20.939], [-7.437, 1.001, 21.312], [-5.632, 2.048, 23.063], [-7.423, 3.082, 25.33], [-7.308, 3.097, 19.002], [-9.21, 4.125, 23.533], [-7.4, 5.162, 20.936], [-9.199, 4.126, 21.303], [-7.401, 5.161, 23.061], [-9.219, 6.197, 25.328], [-9.266, 6.213, 18.972], [-3.821, 1.008, 23.532], [-2.026, 2.041, 20.935], [-3.842, 1.008, 21.305], [-2.025, 2.04, 23.061], [-3.82, 3.082, 25.329], [-3.701, 3.098, 18.974], [-5.602, 4.128, 23.532], [-3.792, 5.168, 20.941], [-5.584, 4.129, 21.306], [-3.795, 5.169, 23.064], [-5.613, 6.203, 25.329], [-5.731, 6.218, 18.972], [-0.213, 1.004, 23.533], [1.593, 2.031, 20.938], [-0.226, 1.005, 21.303], [1.594, 2.029, 23.062], [-0.214, 3.076, 25.328], [-0.168, 3.092, 18.973], [-2.002, 4.124, 23.533], [-0.198, 5.164, 20.947], [-1.989, 4.121, 21.313], [-0.2, 5.167, 23.067], [-2.01, 6.203, 25.33], [-2.118, 6.217, 19.003], [0.009, 0.0, 16.13], [-3.131, 0.001, 16.158], [-6.29, 0.001, 16.18], [-9.454, 0.001, 16.189], [-0.006, 3.121, 16.19], [-3.17, 3.121, 16.181], [-6.329, 3.122, 16.159], [-9.47, 3.121, 16.131], [-11.035, -1.56, 16.25], [-1.574, 1.562, 16.247], [-4.729, 1.56, 16.248], [-7.883, 1.558, 16.248], [-11.035, 1.559, 16.25], [-1.573, 4.678, 16.247], [-4.727, 4.68, 16.248], [-7.882, -1.559, 16.247], [-11.036, 1.56, 13.923], [-1.577, 4.681, 13.923], [-4.73, 4.681, 13.923], [-7.883, -1.56, 13.923], [-11.036, -1.56, 13.923], [-1.577, 1.56, 13.923], [-4.73, 1.56, 13.923], [-7.883, 1.56, 13.923], [-9.46, 3.121, 13.989], [-12.613, -3.121, 13.989], [-3.153, 0.0, 13.989], [-6.306, 0.0, 13.989], [-9.46, 0.0, 13.989], [-12.613, 0.0, 13.989], [-3.153, 3.121, 13.989], [-6.306, 3.121, 13.989], [-9.46, 0.0, 11.687], [0.0, 3.121, 11.687], [-3.153, 3.121, 11.687], [-6.306, 3.121, 11.687], [-9.46, 3.121, 11.687], [0.0, 0.0, 11.687], [-3.153, 0.0, 11.687], [-6.306, 0.0, 11.687], [-7.883, 1.56, 11.645], [-11.036, 1.56, 11.645], [-1.577, 4.681, 11.645], [-4.73, 4.681, 11.645], [-7.883, -1.56, 11.645], [-11.036, -1.56, 11.645], [-1.577, 1.56, 11.645], [-4.73, 1.56, 11.645], [-7.883, -1.56, 9.391], [-11.036, -1.56, 9.391], [-1.577, 1.56, 9.391], [-4.73, 1.56, 9.391], [-7.883, 1.56, 9.391], [-11.036, 1.56, 9.391], [-1.577, 4.681, 9.391], [-4.73, 4.681, 9.391], [-6.306, 0.0, 9.397], [-9.46, 0.0, 9.397], [0.0, 3.121, 9.397], [-3.153, 3.121, 9.397], [-6.306, 3.121, 9.397], [-9.46, 3.121, 9.397], [0.0, 6.242, 9.397], [-3.153, 0.0, 9.397], [-6.306, 3.121, 7.223], [-9.46, 3.121, 7.223], [0.0, 0.0, 7.223], [-3.153, 0.0, 7.223], [-6.306, 0.0, 7.223], [-9.46, 0.0, 7.223], [0.0, 3.121, 7.223], [-3.153, 3.121, 7.223], [-4.73, 4.681, 7.0], [-7.883, -1.56, 7.0], [-11.036, -1.56, 7.0], [-1.577, 1.56, 7.0], [-4.73, 1.56, 7.0], [-7.883, 1.56, 7.0], [-11.036, 1.56, 7.0], [-1.577, 4.681, 7.0]]}, "structure_after_dft": {"cell_A": [[0.0, 6.242, 0.0], [-12.613, -3.121, 0.0], [0.0, 0.0, 32.332]], "symbols": ["Zr", "Zr", "N", "N", "Cl", "Cl", "Zr", "Zr", "N", "N", "Cl", "Cl", "Zr", "Zr", "N", "N", "Cl", "Cl", "Zr", "Zr", "N", "N", "Cl", "Cl", "Zr", "Zr", "N", "N", "Cl", "Cl", "Zr", "Zr", "N", "N", "Cl", "Cl", "Zr", "Zr", "N", "N", "Cl", "Cl", "Hf", "Hf", "Hf", "Hf", "Hf", "Hf", "Hf", "Hf", "N", "N", "N", "N", "N", "N", "N", "N", "Hf", "Hf", "Hf", "Hf", "Hf", "Hf", "Hf", "Hf", "N", "N", "N", "N", "N", "N", "N", "N", "Hf", "Hf", "Hf", "Hf", "Hf", "Hf", "Hf", "Hf", "N", "N", "N", "N", "N", "N", "N", "N", "Hf", "Hf", "Hf", "Hf", "Hf", "Hf", "Hf", "Hf", "N", "N", "N", "N", "N", "N", "N", "N", "Hf", "Hf", "Hf", "Hf", "Hf", "Hf", "Hf", "Hf", "N", "N", "N", "N", "N", "N", "N", "N"], "positions_A": [[-11.018, 1.001, 23.473], [-9.224, 2.046, 20.922], [-11.019, 0.997, 21.272], [-9.22, 2.048, 23.036], [-11.018, 3.086, 25.279], [-11.012, 3.115, 18.956], [-7.418, 1.005, 23.472], [-5.628, 2.05, 20.916], [-7.431, 1.006, 21.268], [-5.621, 2.05, 23.036], [-7.419, 3.088, 25.28], [-7.303, 3.115, 18.932], [-9.213, 4.127, 23.469], [-7.399, 5.165, 20.91], [-9.204, 4.129, 21.254], [-7.407, 5.167, 23.033], [-9.216, 6.204, 25.278], [-9.26, 6.226, 18.917], [-3.817, 1.009, 23.471], [-2.021, 2.043, 20.909], [-3.834, 1.011, 21.263], [-2.014, 2.045, 23.033], [-3.813, 3.087, 25.28], [-3.707, 3.111, 18.92], [-5.607, 4.13, 23.472], [-3.793, 5.17, 20.917], [-5.59, 4.132, 21.264], [-3.8, 5.172, 23.036], [-5.609, 6.208, 25.28], [-5.72, 6.232, 18.92], [-0.21, 1.006, 23.468], [1.597, 2.036, 20.907], [-0.22, 1.007, 21.253], [1.596, 2.04, 23.031], [-0.207, 3.083, 25.278], [-0.169, 3.105, 18.917], [-2.006, 4.126, 23.472], [-0.197, 5.167, 20.922], [-1.994, 4.126, 21.269], [-0.202, 5.168, 23.036], [-2.004, 6.209, 25.28], [-2.117, 6.236, 18.934], [0.011, -0.001, 16.166], [-3.129, -0.0, 16.192], [-6.288, -0.0, 16.208], [-9.453, -0.001, 16.212], [-0.005, 3.12, 16.212], [-3.171, 3.12, 16.209], [-6.33, 3.12, 16.194], [-9.473, 3.12, 16.168], [-11.036, -1.552, 16.242], [-1.574, 1.566, 16.244], [-4.73, 1.56, 16.247], [-7.886, 1.554, 16.245], [-11.036, 1.551, 16.243], [-1.574, 4.674, 16.244], [-4.73, 4.68, 16.247], [-7.886, -1.555, 16.244], [-11.036, 1.56, 13.97], [-1.577, 4.681, 13.97], [-4.73, 4.681, 13.97], [-7.883, -1.56, 13.97], [-11.036, -1.56, 13.97], [-1.577, 1.56, 13.97], [-4.73, 1.56, 13.97], [-7.883, 1.56, 13.97], [-9.46, 3.121, 13.99], [-12.613, -3.121, 13.99], [-3.153, 0.0, 13.99], [-6.306, 0.0, 13.99], [-9.46, 0.0, 13.99], [-12.613, 0.0, 13.99], [-3.153, 3.121, 13.99], [-6.306, 3.121, 13.99], [-9.46, 0.0, 11.705], [0.0, 3.121, 11.705], [-3.153, 3.121, 11.705], [-6.306, 3.121, 11.705], [-9.46, 3.121, 11.705], [0.0, 0.0, 11.705], [-3.153, 0.0, 11.705], [-6.306, 0.0, 11.705], [-7.883, 1.56, 11.694], [-11.036, 1.56, 11.694], [-1.577, 4.681, 11.694], [-4.73, 4.681, 11.694], [-7.883, -1.56, 11.694], [-11.036, -1.56, 11.694], [-1.577, 1.56, 11.694], [-4.73, 1.56, 11.694], [-7.883, -1.56, 9.425], [-11.036, -1.56, 9.425], [-1.577, 1.56, 9.425], [-4.73, 1.56, 9.425], [-7.883, 1.56, 9.425], [-11.036, 1.56, 9.425], [-1.577, 4.681, 9.425], [-4.73, 4.681, 9.425], [-6.306, 0.0, 9.449], [-9.46, 0.0, 9.449], [0.0, 3.121, 9.449], [-3.153, 3.121, 9.449], [-6.306, 3.121, 9.449], [-9.46, 3.121, 9.449], [0.0, 6.242, 9.449], [-3.153, 0.0, 9.449], [-6.306, 3.121, 7.276], [-9.46, 3.121, 7.276], [0.0, 0.0, 7.276], [-3.153, 0.0, 7.276], [-6.306, 0.0, 7.276], [-9.46, 0.0, 7.276], [0.0, 3.121, 7.276], [-3.153, 3.121, 7.276], [-4.73, 4.681, 7.064], [-7.883, -1.56, 7.064], [-11.036, -1.56, 7.064], [-1.577, 1.56, 7.064], [-4.73, 1.56, 7.064], [-7.883, 1.56, 7.064], [-11.036, 1.56, 7.064], [-1.577, 4.681, 7.064]]}}], "notes_on_the_results": {"notes": ["in the slab's own method the sheet's conduction edge lies at −0.49 eV from the Fermi level, so with 0.1 eV of smearing electrons enter that band and hold the Fermi level there; the electron barrier uses HSE06's edge with its spin–orbit shift, which lies at +0.26 eV from that one", "the sheet is chemically bound, by over 1 J/m², so mixed states may lie in its gap, and the barriers only say where the free sheet's edges would lie"]}, "run_times": ["starting structure from the learned potential PET-MAD, 2 runs (106 to 122 atoms): 45 to 95 s each on 16 vCPUs (AMD EPYC, Intel Xeon).", "r²SCAN+rVV10 relaxation in our DFT code, 2 runs (106 to 122 atoms): 499 to 564 s each on 60 vCPUs (AMD EPYC).", "r²SCAN+rVV10 single point in our DFT code, 2 runs (106 to 122 atoms): 248 to 388 s each on 60 vCPUs (AMD EPYC, Intel Xeon).", "r²SCAN+rVV10 single points on the whole and its two parts in our DFT code, 2 runs (106 to 122 atoms): 248 to 458 s each on 60 vCPUs (Intel Xeon)."]}